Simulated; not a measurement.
{"formula": "Na2IrAgH6", "space_group": "P-3m1", "property": "band gap", "method": {"name": "HSE06, without phonons or spin–orbit coupling, but for the values that name the coupling", "program": "dft", "known_error": "In our tests on nine compounds of Pd, Pt or Ir without moments, none an oxide, fluoride or chloride, HSE06 missed the measured gap by 0.3 eV on average, either way."}, "notes": ["If this gap lies between the filled and the empty d levels of Ir, excitations within that shell can absorb light far below it.", "The change that spin–orbit coupling makes to the gap is from HSE06 made self-consistent with it."], "structure": {"cell": {"a": 5.18, "c": 5.387}, "sites": [["Na", "2d", "1/3", "2/3", 0.155], ["Ir", "1a", 0, 0, 0], ["Ag", "1b", 0, 0, 0.5], ["H", "6i", 0.154, 0.846, 0.8245]], "relaxed_in": "r²SCAN", "starting_structure": "a calculated one from the Alexandria database"}, "values": {"band_gap_eV": 3.28, "gap_type": "indirect", "valence_top_at": "A", "conduction_bottom_at": "L", "least_direct_gap_eV": 3.56, "least_direct_gap_at": "L", "band_gap_with_spin_orbit_eV": 3.1, "least_direct_gap_with_spin_orbit_eV": 3.58}, "ground_state": {"method": "r²SCAN", "program": "dft", "energy_above_hull_meV_per_atom": 47, "band_gap_eV": 2.55, "band_gap_with_spin_orbit_eV": 2.38, "magnetic_order": "none"}, "run_times": {"this_property": ["HSE06 single point with band energies, 2 runs (10 atoms): 9 s (36 k-points, bands at 2 k-points) and 12 s (5×5×5 k-mesh, bands at 4 k-points) on 16 vCPUs.", "HSE06+SOC single point with band energies (10 atoms, 36 k-points, bands at 2 k-points): 56 s on 16 vCPUs (Intel Xeon).", "Together these used 21 vCPU-minutes."]}}